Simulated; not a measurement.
{"formula": "YSc2S", "space_group": "R3m", "property": "orbital make-up of the electronic states", "method": {"name": "r²SCAN, with Löwdin's projections of the states", "program": "our DFT code", "known_error": "In our tests on 61 crystals, our DFT code and VASP agreed within 0.05 eV on a centre and 1 point on a share nine times in ten, but another choice of orbitals often changes a share by 10 to 60% of itself, and typically moves a centre by 0.1 eV, or by 0.3 for an early metal's d and 0.7 for a metal's p."}, "notes": ["Our DFT code projects the states on free atoms' orbitals, made orthogonal by Löwdin's method, and our own script averages over energy, so counts and shares are approximate.", "A shell's centre is the mean energy of the middle 80% of its filled states, over all its element's atoms, and its marks are the means around their 10% and 90% points. Its count includes its share of the bonds, so a formally empty shell has one too.", "Energies are from the Fermi level, and states are counted down to −17 eV. A shell may have gaps between its marks, so its centre is a mean and needn't be a level. Weight in a distant band can pull a mark far out, and the centre too.", "Densities of states are of both spins, and are converged to about 5%, except beside narrow peaks and in dips. Those at the Fermi level are averaged over about 0.1 eV, so beside a steep edge they take in its tail.", "The rest of the states lies in shells that aren't named, such as most elements' outer s, or in no orbital, as between the atoms. Most metals' empty p shells aren't projected on, so their neighbours' counts and shares take in part of that weight.", "The d shells of Y and Sc are wide enough to take in part of the neighbours' states, so their weight in the filled states and at the Fermi level can be too high.", "The remaining notes are on the crystal's structure and ground state.", "r²SCAN can give a metal moments that are too large, or that the real one lacks, and can choose the wrong order."], "caution": "The crystal's structure or ground state is in some doubt; see the notes after the results.", "values": {"filled_shells": {"Y 4d": {"electrons_per_atom": 2.2, "centre_eV": -1.15, "lower_mark_eV": -2.0, "upper_mark_eV": -0.4}, "Sc 3d": {"electrons_per_atom": 1.9, "centre_eV": -2.07, "lower_mark_eV": -7.2, "upper_mark_eV": -0.4}, "S 3p": {"electrons_per_atom": 4.7, "centre_eV": -5.53, "lower_mark_eV": -6.6, "upper_mark_eV": -4.3}}, "states_at_the_fermi_level_per_eV_per_atom": 0.43, "mean_states_per_eV_per_atom_in_ranges_from_the_fermi_level": {"−1.5 to 0 eV": 0.79, "−0.3 to 0 eV": 0.34, "0 to 0.3 eV": 1.04, "0 to 1.5 eV": 1.2}, "shares_at_the_fermi_level_percent": {"Sc 3d": 62, "Y 4d": 26, "S 3p": 2, "the rest": 10}, "states_at_the_fermi_level_per_eV_per_atom_of_its_element": {"Y 4d": 0.44, "Sc 3d": 0.53, "S 3p": 0.034}}, "structure": {"cell": {"a": 3.562, "c": 25.996}, "sites": [["Y", "3a", 0, 0, 0], ["Sc", "3a", 0, 0, 0.2246], ["Sc", "3a", 0, 0, 0.4419], ["S", "3a", 0, 0, 0.8336]], "relaxed_in": "r²SCAN", "starting_structure": "a calculated one from the Alexandria database"}, "ground_state": {"method": "r²SCAN", "program": "our DFT code", "energy_above_hull_meV_per_atom": 103, "magnetic_order": "ferromagnetic", "kind_of_order_is_decided_in_this_method": false}, "notes_on_the_results": {"notes": ["Within 1.5 eV of the Fermi level the density of states, per eV and atom and averaged over about 0.1 eV, is highest (1.49) at +1.30 eV. Within 1.5 eV of the Fermi level it is lowest (0.33) at −0.15 eV.", "The remaining notes are on the crystal's structure and ground state.", "The magnetic order is undecided, since the lowest states are too close to rank with confidence."]}, "run_times": {"this_property": ["Our DFT code, r²SCAN single point with density of states (4 atoms, 12×12×12 k-mesh, 21×21×21 k-mesh for the density of states, spin-polarised): 4.3 min on 16 vCPUs (Intel Xeon)."]}}